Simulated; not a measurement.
{"formula": "Sc5NbRu6", "space_group": "Immm", "property": "relaxed structure and formation energy", "method": {"name": "r²SCAN", "program": "dft", "known_error": "On alloys and other crystals with few anions or none in our tests, it missed measured formation enthalpies by 0.05 eV per atom and volumes by 1.5% on average. Its competing phases and elements may have used any of our builds. Put on one zero, their energies agreed within 0.13 meV per atom in nine of ten, but about one magnetic run in fifty ended in another state."}, "notes": ["A learned potential took the relaxation's first steps, and DFT finished it. No distortion of lower symmetry was looked for, except any that an order of spins or orbitals brings, so the crystal may be unstable against one.", "The hull is built from a list of measured and predicted phases of these elements, in the same method. Most of those were relaxed by a learned potential and then loosely by DFT, which in a few left the potential's cell as it was.", "In our tests the cohesive energies of 22 transition metals missed by 0.4 eV per atom on average, and a compound carries its elements' errors in proportion.", "The states at the Fermi level are averaged over about 0.1 eV.", "A label such as Sc1 counts that element's sites, in the structure's order.", "The formation energy is relative to hcp Sc (ferromagnetic in r²SCAN, unlike the real metal; the moments lower that metal by about 40 meV per Sc atom), bcc Nb and hcp Ru.", "Our list of phases has no other structure of this formula, so none was compared."], "values": {"formation_energy_eV_per_atom": -0.605, "energy_above_hull_meV_per_atom": 0, "cohesive_energy_eV_per_atom": 5.97, "band_gap_eV": 0.0, "states_at_fermi_level_per_eV_per_atom": 0.56, "unenhanced_sommerfeld_coefficient_mJ_per_K2_per_mol_of_atoms": 1.32, "density_g_per_cm3": 7.92, "volume_Å3_per_atom": 16.16, "magnetic_order": "none", "dimensions_of_bonding": 3, "is_polar": false, "nearest_neighbours_Å": {"Nb–Ru": 2.69, "Sc–Ru": 2.73}, "neighbours": {"Sc1": "8 Ru (4 at 2.73 and 4 at 2.80 Å), 4 Sc at 3.18 Å and 2 Nb at 3.19 Å", "Sc2": "8 Ru (6 at 2.74 and 2 at 2.80 Å), 4 Sc (2 at 3.17 and 2 at 3.19 Å) and 2 Nb at 3.20 Å", "Sc3": "8 Ru (4 at 2.78 and 4 at 2.79 Å) and 6 Sc (2 at 3.17, 2 at 3.18 and 2 at 3.19 Å)", "Nb": "8 Ru (4 at 2.69 and 4 at 2.72 Å) and 6 Sc (2 at 3.19 and 4 at 3.20 Å)", "Ru1": "2 Nb at 2.72 Å, 6 Sc (2 at 2.74, 2 at 2.79 and 2 at 2.80 Å) and 5 Ru (1 at 3.06 and 4 at 3.14 Å)", "Ru2": "1 Nb at 2.69 Å, 7 Sc at 2.73 to 2.80 Å and 3 Ru (1 at 3.12 and 2 at 3.14 Å)"}, "lowest_mixture_of_other_formulas": [{"formula": "Sc3NbRu4", "space_group": "I4/mmm", "share_of_atoms": 0.667, "formation_energy_eV_per_atom": -0.622, "structure_is_from": "Alexandria"}, {"formula": "ScRu", "space_group": "Pm-3m", "share_of_atoms": 0.333, "formation_energy_eV_per_atom": -0.559, "structure_is_from": "the Materials Project"}], "energy_above_that_mixture_meV_per_atom": -4}, "structure": {"cell": {"a": 4.507, "b": 6.381, "c": 13.482}, "sites": [["Sc", "2a", 0, 0, 0], ["Sc", "4i", 0, 0, 0.3313], ["Sc", "4j", 0.5, 0, 0.166], ["Nb", "2d", 0.5, 0, 0.5], ["Ru", "4h", 0, 0.2398, 0.5], ["Ru", "8l", 0, 0.2555, 0.1623]], "relaxed_in": "r²SCAN", "before_relaxation": {"source": "a calculated one from the Alexandria database", "space_group": "Immm", "cell": {"a": 4.533, "b": 6.428, "c": 13.535}, "sites": [["Sc", "2a", 0, 0, 0], ["Sc", "4i", 0, 0, 0.3312], ["Sc", "4j", 0.5, 0, 0.1659], ["Nb", "2d", 0.5, 0, 0.5], ["Ru", "4h", 0, 0.2406, 0.5], ["Ru", "8l", 0, 0.2553, 0.1626]]}}, "notes_on_the_results": {"notes": ["The relaxed crystal is itself among the listed phases, one from Alexandria.", "No lower state came from starting with parallel spins."]}, "run_times": {"relaxation_and_ground_state": ["The learned potential PET-MAD, first guess at the structure, which DFT may not use (12 atoms): 9 s on 4 vCPUs (AMD EPYC).", "r²SCAN single point, 4 runs (12 atoms): from 12 s (160 k-points, light settings) to 21 s (160 k-points, spin-polarised, light settings) on 4 vCPUs (AMD EPYC), summing to 68 s.", "r²SCAN single point (12 atoms, 480 k-points): 11 s on 16 vCPUs (AMD EPYC).", "r²SCAN relaxation, 2 runs (12 atoms): 13 s (192 k-points, 5 steps) and 18 s (480 k-points, 4 steps) on 16 vCPUs (AMD EPYC).", "r²SCAN single point with band energies (12 atoms, 240 k-points, bands at 220 k-points): 12 s on 16 vCPUs (AMD EPYC).", "Together these used 20 vCPU-minutes."]}}